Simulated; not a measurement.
{"formula": "La2MgCoSb", "space_group": "P4/mmm", "property": "relaxed structure and formation energy", "method": {"name": "r²SCAN+rVV10", "program": "dft"}, "notes": ["A learned potential took the relaxation's first steps, and DFT finished it. No distortion of lower symmetry was looked for, except any that an order of spins or orbitals brings, so the crystal may be unstable against one.", "The values with spin–orbit coupling rest on a further run, with no atom moved. All the others leave it out.", "The hull is built from a list of measured and predicted phases of these elements, in the same method. Most of those were relaxed by a learned potential and then loosely by DFT, which in a few left the potential's cell as it was.", "In our tests the cohesive energies of 22 transition metals missed by 0.4 eV per atom on average, and a compound carries its elements' errors in proportion.", "The states at the Fermi level are averaged over about 0.1 eV.", "Our list of phases has no other structure of this formula, so none was compared.", "r²SCAN puts the magnetic metals Cr, Fe and Co too low in energy beside many of their compounds, so one that has been made can seem unstable, most of all where that element is among its competing phases. In our tests, the formation energies of CoSb, Co₂P, Zr₂Co, HfCo₂, FeGe, FeSi and Cr₃Si lay about 0.1 to 0.2 eV per atom above measured ones, but those of Pt's alloys with Cr or Fe (CrPt₃, FePt, FePt₃ and Fe₃Pt) lay about as far below."], "structure": {"cell": {"a": 5.133, "c": 4.942}, "sites": [["La", "2e", 0, 0.5, 0.5], ["Mg", "1a", 0, 0, 0], ["Co", "1b", 0, 0, 0.5], ["Sb", "1c", 0.5, 0.5, 0]], "relaxed_in": "r²SCAN+rVV10", "before_relaxation": {"source": "a calculated one from the Alexandria database", "space_group": "P4/mmm", "cell": {"a": 5.203, "c": 4.954}, "sites": [["La", "2e", 0, 0.5, 0.5], ["Mg", "1a", 0, 0, 0], ["Co", "1b", 0, 0, 0.5], ["Sb", "1c", 0.5, 0.5, 0]]}}, "values": {"formation_energy_eV_per_atom": -0.536, "energy_above_hull_meV_per_atom": 143, "cohesive_energy_eV_per_atom": 4.15, "band_gap_eV": 0.0, "states_at_fermi_level_per_eV_per_atom": 0.42, "unenhanced_sommerfeld_coefficient_mJ_per_K2_per_mol_of_atoms": 1.0, "density_g_per_cm3": 6.16, "volume_Å3_per_atom": 26.04, "magnetic_order": "none", "formation_energy_with_spin_orbit_eV_per_atom": -0.536, "band_gap_with_spin_orbit_eV": 0.0, "states_at_fermi_level_with_spin_orbit_per_eV_per_atom": 0.42, "dimensions_of_bonding": 3, "is_polar": false, "nearest_neighbours_Å": {"Mg–Co": 2.47, "La–Co": 2.57, "La–Sb": 3.56}, "neighbours": {"La": "2 Co at 2.57 Å (180° apart), 4 Mg at 3.56 Å, 4 Sb at 3.56 Å and 4 La at 3.63 Å", "Mg": "2 Co at 2.47 Å (180° apart), 8 La at 3.56 Å and 4 Sb at 3.63 Å", "Co": "2 Mg at 2.47 Å and 4 La at 2.57 Å", "Sb": "8 La at 3.56 Å and 4 Mg at 3.63 Å [cuboctahedron]"}, "lowest_mixture_of_other_formulas": [{"formula": "La2Sb", "space_group": "I4/mmm", "share_of_atoms": 0.3, "formation_energy_eV_per_atom": -1.091, "structure_is_from": "the Materials Project"}, {"formula": "LaMg3", "space_group": "Fm-3m", "share_of_atoms": 0.267, "formation_energy_eV_per_atom": -0.147, "structure_is_from": "the Materials Project"}, {"formula": "La4Sb3", "space_group": "I-43d", "share_of_atoms": 0.233, "formation_energy_eV_per_atom": -1.338, "structure_is_from": "the Materials Project"}, {"formula": "Co", "share_of_atoms": 0.2}], "energy_above_that_mixture_meV_per_atom": 143}, "notes_on_the_results": {"notes": ["The formation energy is relative to double hcp La, hcp Mg, ferromagnetic fcc Co (lower in r²SCAN+rVV10 than its usual form) and rhombohedral Sb.", "No lower state came from starting with parallel or opposed spins."], "on_the_method": {"known_error": "On compounds with a large volume per atom in our tests, it missed measured formation enthalpies by 0.06 eV per atom and volumes by 1.7% on average. Its competing phases and elements may have used any of our builds. Put on one zero, their energies agreed within 0.13 meV per atom in nine of ten, but about one magnetic run in fifty ended in another state."}}, "run_times": {"relaxation_and_ground_state": ["The learned potential PET-OMat, first guess at the structure, which DFT may not use (5 atoms): 6 s on 4 vCPUs (Intel Xeon).", "r²SCAN+rVV10 single point, 10 runs: from 8 s (5 atoms, 5×5×5 k-mesh, spin-polarised) to 27 s (10 atoms, 128 k-points, spin-polarised, light settings) on 4 vCPUs, summing to 2.5 min.", "r²SCAN+rVV10 single point, 2 runs (10 atoms, spin-polarised, light settings): 7 s (5×5×5 k-mesh) and 11 s (128 k-points) on 16 vCPUs (AMD EPYC).", "r²SCAN+rVV10 relaxation (5 atoms, 288 k-points, 5 steps): 12 s on 4 vCPUs (AMD EPYC).", "r²SCAN+rVV10 single point with band energies (5 atoms, 320 k-points, bands at 168 k-points): 9 s on 4 vCPUs (AMD EPYC).", "r²SCAN+rVV10 single point with density of states (5 atoms, 128 k-points, 1,024-point k-mesh for the density of states): 12 s on 4 vCPUs (AMD EPYC).", "r²SCAN+rVV10+SOC single point with density of states (5 atoms, 128 k-points, 1,024-point k-mesh for the density of states): 15 s on 16 vCPUs (AMD EPYC).", "Together these used 21 vCPU-minutes."]}}